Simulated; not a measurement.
{"formula": "Cd4Al6MoO16", "space_group": "I-43m", "property": "large polarons", "method": {"name": "r²SCAN, by Fröhlich's model and Feynman's solution of it, from the band masses, the Born charges and the vibrations at Γ", "program": "dft", "known_error": "In our tests on six simple semiconductors and halides, the electrons' coupling lay within 20% of the value that follows from measurements in five (listed by Devreese, arXiv:cond-mat/0004497) and was half of it in CuCl (whose measured phonon we took from memory), and holes, edges of d or f bands and compounds of Pb, Bi or Po weren't tested."}, "notes": ["Masses are in electron masses, at the polar phonons' energy from each band edge, and α is the Fröhlich coupling. The model leaves out short-range forces, which can trap a carrier whatever its α.", "The remaining notes are on the crystal's structure and ground state.", "In a wide-gap oxide of Ti, V, Nb, Ta, Mo or W, the gap in r²SCAN is typically 0 to 15% below the measured edge of absorption, by our tests."], "caution": "Some of these results are doubtful; see the notes after them.", "structure": {"cell": {"a": 9.209}, "sites": [["Cd", "8c", 0.2504, 0.2504, 0.2504], ["Al", "12d", 0.25, 0.5, 0], ["Mo", "2a", 0, 0, 0], ["O", "8c", 0.1105, 0.1105, 0.1105], ["O", "24g", 0.1444, 0.1444, 0.5658]], "relaxed_in": "r²SCAN", "starting_structure": "a calculated one from the Materials Cloud three-dimensional crystals database, as copied in the data set Massive Atomic Diversity"}, "values": {"electron_frohlich_coupling": null, "electron_polaron_binding_meV": null, "electron_polaron_mass_m_e": null, "hole_frohlich_coupling": null, "hole_polaron_binding_meV": null, "hole_polaron_mass_m_e": null, "mean_longitudinal_polar_phonon_meV": null}, "ground_state": {"method": "r²SCAN", "program": "dft", "energy_above_hull_meV_per_atom": 39, "magnetic_order": "none"}, "notes_on_the_results": {"notes": ["A vibration at Γ is too near zero to tell whether the crystal would distort. It lies at 22i cm⁻¹, and its kinetic energy is 92% O.", "ε∞ is 2.98. What follows is for the undistorted crystal, and leaves out any vibration that stays imaginary with the long wave's own field. By the others, 1/ε∞ − 1/ε₀, as a mean over directions, is 0.185. The longitudinal polar modes that screen most lie between 19 and 117 meV. One mean stands for them only roughly. Of all this, only ε∞ counts as a value.", "Electrons, at Γ: the conductivity mass is 0.52, and α uses ⟨√m⟩² = 0.52. Summed over the polar modes, α is 2.34, and with a mean phonon of 53 meV the length √(ħ/2mω) is 11.8 Å. The polaron is bound by 127 meV, and its mass is 0.82. None of these numbers for the electrons counts as a value, since the crystal may distort.", "Holes, at N: the conductivity mass is 4.8, and α uses ⟨√m⟩² = 6.3. Summed over the polar modes, α is 8.13, and with a mean phonon of 53 meV the length √(ħ/2mω) is 3.4 Å. The polaron is bound by 521 meV, and its mass is 470. With the band's anisotropy, the coupling is taken to add to the polaron's mass as α = 9.74 would in a round band. By direction and band, the masses run from about 2.4 to 9.5 or more, so one mass stands for them only roughly. The polaron's binding and mass are unsure, since so strongly coupled a carrier may well trap itself and hop, which a large polaron's model doesn't describe. None of these numbers for the holes counts as a value, since the crystal may distort."]}, "run_times": {"this_property": ["r²SCAN DFPT Γ-point phonons, permittivity and Born charges with their ground state (27 atoms, 3×3×3 k-mesh, further k-points of its own for the field's response): 53 s on 16 vCPUs (AMD EPYC).", "r²SCAN single point with band energies, 2 runs (27 atoms, 3×3×3 k-mesh, bands at 49 k-points): 30 to 31 s each on 16 vCPUs (Intel Xeon).", "Together these used 30 vCPU-minutes."]}}